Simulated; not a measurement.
{"formula": "Tl2PmTbSe4", "space_group": "P2/m", "property": "orbital make-up of the electronic states", "method": {"name": "r²SCAN+rVV10, with Löwdin's projections of the states", "program": "our DFT code", "known_error": "In our tests on 61 crystals, our DFT code and VASP agreed within 0.05 eV on a centre and 1 point on a share nine times in ten, but another choice of orbitals often changes a share by 10 to 60% of itself, and typically moves a centre by 0.1 eV, or by 0.3 for an early metal's d and 0.7 for a metal's p."}, "notes": ["Our DFT code projects the states on free atoms' orbitals, made orthogonal by Löwdin's method, and our own script averages over energy, so counts and shares are approximate.", "A shell's centre is the mean energy of the middle 80% of its filled states, over all its element's atoms, and its marks are the means around their 10% and 90% points. Its count includes its share of the bonds, so a formally empty shell has one too.", "Energies are from the valence-band top, and states are counted down to −17 eV. A shell may have gaps between its marks, so its centre is a mean and needn't be a level. Weight in a distant band can pull a mark far out, and the centre too.", "The shares of the highest filled and the lowest empty state are means over any states that are degenerate with them. Those within 0.3 eV can differ, since a flatter band nearby can outweigh that state.", "The rest of the states lies in shells that aren't named, such as most elements' outer s, or in no orbital, as between the atoms. Most metals' empty p shells aren't projected on, so their neighbours' counts and shares take in part of that weight.", "The d shells of Pm and Tb are wide enough to take in part of the neighbours' states, so their weight in the filled states can be too high.", "These states are calculated without spin–orbit coupling, which would split Se 4p and Tl 6p.", "The remaining notes are on the crystal's structure and ground state.", "Pm and Tb are calculated as trivalent, with their 4f electrons held in the core, so those moments and levels are left out. Their PAW files are pslibrary's, regenerated with an added f projector that was set by agreement with VASP.", "The gap in r²SCAN+rVV10 is typically 20 to 30% too narrow, by our tests.", "The ground state's values with spin–orbit coupling are our DFT code's without it, plus the changes that VASP finds in r²SCAN, since our DFT code can't add it with our PAW files that hold 4f electrons in the core."], "values": {"filled_shells": {"Tl 6s": {"electrons_per_atom": 1.9, "centre_eV": -4.92, "lower_mark_eV": -6.3, "upper_mark_eV": -1.5}, "Tl 6p": {"electrons_per_atom": 0.9, "centre_eV": null, "lower_mark_eV": null, "upper_mark_eV": -2.2}, "Pm 5d": {"electrons_per_atom": 1.8, "centre_eV": null, "lower_mark_eV": null, "upper_mark_eV": -1.7}, "Tb 5d": {"electrons_per_atom": 1.8, "centre_eV": null, "lower_mark_eV": null, "upper_mark_eV": -1.8}, "Se 4p": {"electrons_per_atom": 4.6, "centre_eV": -2.62, "lower_mark_eV": -4.3, "upper_mark_eV": -1.5}}, "shares_within_0.3_eV_of_the_valence_band_top_percent": {"Se 4p": 74, "Tl 6s": 21, "Tl 6p": 1, "Pm 5d": 1, "Tb 5d": 1, "the rest": 2}, "shares_within_0.3_eV_of_the_conduction_band_bottom_percent": {"Pm 5d": 44, "Tb 5d": 34, "Se 4p": 11, "Tl 6p": 2, "the rest": 9}, "shares_of_the_highest_filled_state_percent": {"Se 4p": 76, "Tl 6s": 22, "the rest": 1}, "shares_of_the_lowest_empty_state_percent": {"Tb 5d": 41, "Pm 5d": 38, "Se 4p": 10, "the rest": 10}}, "structure": {"cell": {"a": 7.27, "b": 4.196, "c": 8.055, "beta": 107.49}, "sites": [["Tl", "1a", 0, 0, 0], ["Tl", "1e", 0.5, 0.5, 0], ["Pm", "1f", 0, 0.5, 0.5], ["Tb", "1g", 0.5, 0, 0.5], ["Se", "2m", 0.2421, 0, 0.7107], ["Se", "2n", 0.2691, 0.5, 0.2918]], "relaxed_in": "r²SCAN+rVV10", "starting_structure": "a calculated one from the Alexandria database"}, "ground_state": {"method": "r²SCAN+rVV10", "program": "our DFT code", "energy_above_hull_meV_per_atom": 2, "magnetic_order_without_4f_moments": "none"}, "notes_on_the_results": {"notes": ["Part of Tl 6p lies far down, among the s bands, which pull its lower mark down to −12.8 eV, and can pull its centre too, which comes out at −4.84 eV, so neither is given as a value.", "Part of Pm 5d lies far down, among the s bands, which pull its lower mark down to −11.2 eV, and can pull its centre too, which comes out at −3.51 eV, so neither is given as a value.", "Part of Tb 5d lies far down, among the s bands, which pull its lower mark down to −11.5 eV, and can pull its centre too, which comes out at −3.59 eV, so neither is given as a value."]}, "run_times": {"this_property": ["Our DFT code, r²SCAN+rVV10 single point with density of states (8 atoms, 96 k-points, 832-point k-mesh for the density of states): 34 s on 16 vCPUs (Intel Xeon)."]}}